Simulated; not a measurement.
{"formula": "Cu2MnV3(PO4)6", "space_group": "P1", "property": "band gap", "method": {"name": "HSE06, without phonons or spin–orbit coupling", "program": "dft", "known_error": "In our tests on 44 magnetic insulators of 3d metals, HSE06 missed the measured gap, mostly an edge of absorption, by 0.7 eV on average, and was usually too wide."}, "notes": ["The least direct gap is taken within one spin.", "HSE06 can hold up moments and open a false gap in a compound that is really a metal, as many with one d electron or a mixed valence are.", "Coordinates of k are in the reciprocal axes of the conventional cell.", "The remaining notes are on the crystal's structure and ground state.", "r²SCAN binds monovalent Cu in oxides too weakly against divalent Cu and the metal, by about 0.1 eV for each Cu atom in our test against measurement. So it makes Cu₂O unstable against CuO and Cu, though the real one is stable.", "r²SCAN+U can choose the wrong magnetic order, or give one to a crystal that really has none.", "With a U, an order of the d orbitals can distort a crystal far more than it really does."], "caution": "The crystal's structure or ground state is in some doubt; see the notes after the results.", "structure": {"cell": {"a": 8.279, "b": 8.381, "c": 8.492, "alpha": 118.15, "beta": 91.58, "gamma": 118.88}, "sites": [["Cu", "1a", 0, 0, 0], ["Cu", "1a", 0.4953, 0.9894, 0.492], ["Mn", "1a", 0.3598, 0.2814, 0.6411], ["V", "1a", 0.1391, 0.7085, 0.8537], ["V", "1a", 0.6401, 0.7093, 0.3538], ["V", "1a", 0.8564, 0.2805, 0.1359], ["P", "1a", 0.0412, 0.7789, 0.241], ["P", "1a", 0.2501, 0.5012, 0.4611], ["P", "1a", 0.4491, 0.2072, 0.9605], ["P", "1a", 0.5492, 0.7874, 0.0356], ["P", "1a", 0.7457, 0.4825, 0.5303], ["P", "1a", 0.9549, 0.1996, 0.7419], ["O", "1a", 0.0536, 0.815, 0.0775], ["O", "1a", 0.0884, 0.3373, 0.2666], ["O", "1a", 0.1134, 0.1704, 0.6825], ["O", "1a", 0.1933, 0.6238, 0.6217], ["O", "1a", 0.2363, 0.9362, 0.3998], ["O", "1a", 0.249, 0.0222, 0.9381], ["O", "1a", 0.3055, 0.3669, 0.4901], ["O", "1a", 0.379, 0.8079, 0.9953], ["O", "1a", 0.4175, 0.6803, 0.4434], ["O", "1a", 0.4439, 0.1872, 0.771], ["O", "1a", 0.4907, 0.424, 0.1225], ["O", "1a", 0.5229, 0.5835, 0.8796], ["O", "1a", 0.5581, 0.8087, 0.2268], ["O", "1a", 0.5814, 0.2998, 0.5429], ["O", "1a", 0.6072, 0.1724, 0.9987], ["O", "1a", 0.6848, 0.6135, 0.4976], ["O", "1a", 0.7484, 0.982, 0.0676], ["O", "1a", 0.7561, 0.0231, 0.5771], ["O", "1a", 0.8114, 0.3744, 0.3714], ["O", "1a", 0.8808, 0.8053, 0.3072], ["O", "1a", 0.9107, 0.655, 0.7229], ["O", "1a", 0.9345, 0.168, 0.9084], ["O", "1a", 0.9846, 0.5456, 0.1629], ["O", "1a", 0.9974, 0.4233, 0.8034]], "relaxed_in": "r²SCAN+U (U = 1.7 eV on Mn and 1 eV on V)", "starting_structure": "a calculated one from the Materials Project"}, "values": {"band_gap_eV": 0.06, "gap_type": "indirect, but nearly direct", "valence_top_at": "zone-boundary point k = (0.5, 0, −0.5)", "conduction_bottom_at": "zone-boundary point k = (0.5, −0.5, 0.5)", "least_direct_gap_eV": 0.08, "least_direct_gap_at": "zone-boundary point k = (0.5, −0.5, 0.5)", "sizes_of_the_largest_moments_within_atomic_spheres_μB": {"Mn": 3.29, "V": 1.35, "Cu": 0.81}}, "ground_state": {"method": "r²SCAN+U", "program": "dft", "energy_above_hull_meV_per_atom": 39, "band_gap_eV": 0.0, "magnetic_order": "ferrimagnetic", "kind_of_order_is_decided_in_this_method": false}, "notes_on_the_results": {"notes": ["Both edges belong to the majority spin.", "The remaining notes are on the crystal's structure and ground state.", "The crystal's relaxation began in space group R3 with 36 atoms in the primitive cell, and didn't keep that symmetry.", "The magnetic order is undecided, since the lowest states are too close to rank with confidence.", "The ground state's Fermi level lies about 0.1 eV above a gap of about 0.5 eV, with 1 electron between them for every 36 atoms.", "The crystal comes out as a metal with its U, which suits insulators: a U favours moments, and an order of charges or orbitals that would open a gap can be missed."]}, "run_times": {"this_property": ["HSE06 single point with band energies, 3 runs (36 atoms, 48 k-points, spin-polarised): from 5.5 min (bands at 7 k-points) to 7.2 min (bands at 8 k-points) on 32 vCPUs (AMD EPYC), summing to 19 min.", "PBEsol+U single point, 2 runs (36 atoms, 8 k-points, spin-polarised): 36 s each on 4 vCPUs (AMD EPYC).", "PBEsol+U search for the lowest filling of the orbitals (36 atoms, 8 k-points, spin-polarised, light settings): 4.1 min on 4 vCPUs (AMD EPYC).", "Together these used 10 vCPU-hours."]}}